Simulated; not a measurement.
{"material": "amorphous SiO₂/largely crystalline HfO₂ with an oxide layer of 75% Sr and 25% Ti", "family": "dipole layers between amorphous silica and largely crystalline hafnia", "design": {"dopant": "Ti", "codopant": "Sr", "share": 75}, "added_cations_1e14_per_cm2": {"Sr": 5.44, "Ti": 1.81}, "method": "Learned potentials made this structure. NEP89 quenched the two films, and PET-MAD relaxed them, and then, with every mass set to 25 u, melted the middle of the stack at 5000 K, held it at 3200 K for 4.5 ps, cooled it to 1400 K in 9 ps and then to 100 K, and relaxed it. r²SCAN at 500 eV (PAW, Γ point, dipole correction) then relaxed it for up to 12 steps, towards 0.12 eV/Å. Atoms tagged 0 stayed where the potentials put them, and those tagged 2 moved as one body. The undoped stacks' and crystalline oxides' values were calculated beforehand in the DFT code, with the same PAW files. A threshold shift is the vacuum step of a blank, which is the same stack with a layer of HfO₂, less this stack's.", "check_against_measurements": "This method missed its check: for six elements, differences between mean shifts were 0.32 V off, where 0.25 was allowed and predicting no change gives 0.44. That supports a large change's direction, and not its size. The other quantities are unchecked. Measured with Sr alone, in other stacks: the most negative of five caps of unknown dose (Kirsch et al., Applied Physics Letters, 2008), whose shifts were 0.25 to 0.6 V in size (Sivasubramani et al., VLSI Symposium 2007). Measured with Ti alone, in other stacks: about +0.25 V for 1 nm of its oxide (Maeng et al., Applied Physics Letters 96, 082905, 2010).", "limits": "There is no silicon channel, gate metal or fixed charge, and the layer was put at the interface by hand. The potentials have no explicit long-range electrostatics. PET-MAD's energies favour large dipoles more than r²SCAN's do, so it probably exaggerates differences between layers. The slab's free faces can set its gap. The melt's height is fixed by an assumed volume for each oxide, which the added thickness mostly repeats.", "note": "This is one small glass. Its step scatters from glass to glass by 0.6 to 1.2 V, depending on the layer, so only the mean of many is a prediction. A state's shares are as the DFT code divides it among the atoms, and another division would give other shares.", "zero_of_the_shifts": "The blank only adds HfO₂ to HfO₂, which should shift nothing, yet its vacuum step lies 0.26 ± 0.05 V from that of the stack with no layer, for an unknown cause. So the zero of these shifts is unsure by about that much, and those from the blank were mostly more negative than the measured ones.", "threshold_shift_of_all_cells_V": {"mean": -0.927, "standard_error": 0.08, "cells": 128, "mean_from_the_stack_with_no_layer": -0.662}, "r2SCAN": {"vacuum_step_hafnia_less_silica_eV": 0.756, "slab_gap_eV": 3.281, "highest_filled_state_shares": {"O": 0.95, "Si": 0.0, "Hf": 0.04, "Ti": 0.0, "Sr": 0.0}, "lowest_empty_state_shares": {"O": 0.71, "Si": 0.25, "Hf": 0.0, "Ti": 0.0, "Sr": 0.04}, "threshold_shift_V": -2.374, "largest_force_left_eV_per_angstrom": 0.051, "dopants": {"Sr": {"effective_coordination_number": 5.43, "oxygen_bond_angstrom": 2.511, "share_of_its_oxygens_on_Si": 0.48, "share_of_its_oxygens_on_Hf": 0.52}, "Ti": {"effective_coordination_number": 3.85, "oxygen_bond_angstrom": 1.824, "share_of_its_oxygens_on_Si": 0.22, "share_of_its_oxygens_on_Hf": 0.56}}, "Si_O_Si_bridges": 43, "oxygens_on_one_Si": 10, "O_O_bonds": 0}, "structure_from_the_learned_potentials": {"cell_angstrom": [10.5, 10.5, 29.0], "elements": "O O O O Si O Si O O O O O Si O O Si Si Si O Si Si O O O Si O Si O O Si O O O Si O O O O O Si Si O O Si O O O O O Si Si O O O O O O Si Si O Si O O O Si Si O O Si O O Si O O Hf Hf O O O O O O O O O Hf Hf O Hf O Hf Hf Hf Hf O O Hf O Hf O O O O O O O O Hf Hf O Hf Hf Hf O O O Hf O O O O O O Hf O Hf O O O O O O Hf Hf O O O Hf O O O O Hf Hf Ti Sr O O O O O Sr Ti O O Sr O O Sr Sr Sr O", "tags": "101100001101111010111001000011101101111100010001011101000000111001010010112112121122211212111222212212111212222211222221211211111212212111122212111111111111111111", "positions_angstrom": [[2.703, 9.467, 12.128], [8.443, 6.073, 7.917], [6.77, 6.4, 12.624], [5.043, 0.272, 11.908], [9.724, 2.888, 8.398], [2.887, 0.908, 8.103], [4.263, 3.494, 7.07], [10.034, 6.24, 5.907], [0.883, 9.226, 10.177], [2.117, 2.16, 14.761], [4.219, 4.968, 6.404], [8.666, 6.317, 10.563], [3.514, 1.763, 9.349], [2.376, 7.083, 10.581], [1.447, 6.067, 13.985], [7.697, 0.242, 5.928], [3.373, 1.311, 15.297], [8.454, 5.959, 6.284], [6.958, 1.759, 11.027], [2.89, 6.493, 14.665], [5.192, 6.897, 12.497], [3.634, 6.554, 8.265], [2.22, 6.694, 6.101], [7.345, 10.473, 13.887], [1.938, 1.7, 7.016], [7.77, 4.581, 5.693], [6.352, 8.117, 6.188], [4.83, 7.526, 6.043], [7.64, 4.042, 9.794], [5.957, 0.567, 10.628], [9.066, 3.012, 11.933], [3.028, 2.708, 6.314], [8.927, 8.807, 9.083], [8.622, 5.268, 9.343], [8.655, 2.882, 7.211], [9.189, 1.926, 9.57], [5.045, 8.458, 12.924], [4.11, 6.173, 13.473], [2.532, 2.13, 10.533], [8.21, 2.702, 10.666], [7.491, 9.409, 8.571], [9.236, 10.458, 5.484], [0.541, 7.594, 8.002], [2.321, 8.76, 10.736], [6.641, 9.567, 5.456], [3.904, 3.24, 8.663], [10.012, 4.357, 9.033], [6.737, 9.82, 9.942], [6.643, 8.289, 7.77], [3.826, 7.25, 9.752], [8.359, 6.715, 12.129], [3.808, 0.156, 14.191], [7.672, 0.173, 7.562], [8.614, 8.232, 12.49], [0.144, 10.117, 7.769], [0.609, 8.67, 5.601], [5.844, 3.1, 6.9], [0.024, 8.908, 8.85], [0.727, 7.261, 6.401], [7.322, 1.73, 5.376], [0.385, 5.075, 13.232], [2.147, 8.746, 18.972], [3.643, 8.879, 9.714], [1.306, 0.767, 5.844], [0.179, 10.134, 6.139], [4.177, 9.823, 12.864], [0.671, 2.4, 7.817], [9.385, 5.842, 13.081], [3.73, 6.478, 6.668], [7.495, 7.1, 5.642], [4.951, 1.097, 9.509], [7.357, 3.101, 6.282], [10.359, 7.006, 18.053], [7.376, 1.671, 16.241], [7.46, 6.942, 23.196], [1.14, 3.271, 19.486], [7.654, 3.676, 17.741], [8.607, 1.692, 23.624], [2.814, 8.024, 15.131], [8.934, 3.444, 21.811], [7.794, 10.275, 17.881], [10.244, 8.728, 19.997], [3.357, 5.189, 23.622], [0.96, 3.44, 21.618], [0.921, 8.692, 23.577], [0.995, 10.386, 19.508], [8.758, 1.568, 17.731], [8.609, 8.69, 23.624], [6.472, 3.507, 19.55], [6.208, 3.444, 21.611], [3.798, 5.139, 17.883], [3.914, 1.718, 18.122], [1.14, 7.086, 19.535], [7.46, 3.442, 23.198], [3.363, 8.696, 23.62], [6.167, 8.694, 23.565], [4.799, 8.694, 22.091], [2.848, 0.507, 16.649], [10.051, 8.693, 22.102], [3.362, 1.693, 23.62], [5.109, 0.143, 18.006], [3.679, 3.442, 21.803], [10.319, 10.351, 17.888], [0.999, 4.542, 11.871], [10.221, 3.287, 18.127], [3.683, 6.943, 21.811], [4.995, 1.827, 19.951], [4.799, 1.694, 22.091], [7.463, 10.441, 23.197], [0.918, 1.694, 23.579], [10.05, 1.694, 22.103], [2.212, 3.441, 23.201], [6.435, 10.345, 19.467], [7.592, 8.546, 19.575], [8.932, 6.946, 21.806], [6.162, 5.193, 23.568], [2.212, 6.942, 23.202], [6.209, 6.941, 21.61], [0.962, 6.945, 21.617], [5.017, 5.142, 19.937], [3.682, 10.445, 21.804], [2.349, 5.523, 19.153], [7.54, 1.726, 19.469], [2.217, 10.442, 23.203], [9.862, 4.974, 16.354], [6.32, 6.907, 19.434], [5.093, 3.508, 17.925], [10.39, 1.666, 20.016], [2.332, 3.365, 17.652], [0.915, 5.197, 23.569], [5.036, 6.695, 17.828], [8.605, 5.195, 23.621], [4.796, 5.192, 22.093], [0.662, 3.417, 16.118], [6.166, 1.695, 23.564], [5.13, 8.654, 19.957], [10.403, 5.134, 19.946], [9.134, 5.209, 18.277], [7.828, 6.808, 17.714], [8.935, 10.442, 21.811], [0.961, 10.442, 21.622], [6.21, 10.442, 21.611], [8.934, 8.599, 18.014], [10.046, 5.196, 22.097], [8.71, 9.487, 13.944], [8.084, 6.244, 15.305], [10.042, 1.836, 16.067], [2.333, 1.466, 19.375], [4.595, 2.17, 15.915], [0.109, 3.773, 14.161], [9.052, 8.673, 15.715], [8.385, 2.187, 14.075], [6.332, 3.096, 16.334], [3.164, 5.533, 15.981], [4.911, 6.698, 10.828], [1.93, 4.543, 9.868], [7.606, 5.222, 19.756], [10.084, 0.144, 13.651], [0.831, 9.922, 15.61], [0.947, 2.008, 12.483], [3.917, 8.745, 17.238], [6.822, 4.114, 15.038]]}, "structure_after_r2SCAN": {"cell_angstrom": [10.5, 10.5, 29.0], "elements": "O O O O Si O Si O O O O O Si O O Si Si Si O Si Si O O O Si O Si O O Si O O O Si O O O O O Si Si O O Si O O O O O Si Si O O O O O O Si Si O Si O O O Si Si O O Si O O Si O O Hf Hf O O O O O O O O O Hf Hf O Hf O Hf Hf Hf Hf O O Hf O Hf O O O O O O O O Hf Hf O Hf Hf Hf O O O Hf O O O O O O Hf O Hf O O O O O O Hf Hf O O O Hf O O O O Hf Hf Ti Sr O O O O O Sr Ti O O Sr O O Sr Sr Sr O", "tags": "101100001101111010111001000011101101111100010001011101000000111001010010112112121122211212111222212212111212222211222221211211111212212111122212111111111111111111", "positions_angstrom": [[2.712, 9.398, 12.124], [8.443, 6.073, 7.917], [6.787, 6.258, 12.556], [5.024, 0.196, 11.857], [9.724, 2.888, 8.398], [2.887, 0.908, 8.103], [4.263, 3.494, 7.07], [10.034, 6.24, 5.907], [0.9, 9.21, 10.165], [2.168, 1.965, 14.64], [4.219, 4.968, 6.404], [8.678, 6.278, 10.528], [3.539, 1.75, 9.343], [2.381, 7.045, 10.575], [1.462, 5.958, 13.872], [7.697, 0.242, 5.928], [3.409, 1.132, 15.221], [8.454, 5.959, 6.284], [6.949, 1.736, 11.009], [2.91, 6.329, 14.57], [5.216, 6.755, 12.425], [3.634, 6.554, 8.265], [2.22, 6.694, 6.101], [7.361, 10.337, 13.771], [1.938, 1.7, 7.016], [7.77, 4.581, 5.693], [6.352, 8.117, 6.188], [4.83, 7.526, 6.043], [7.626, 4.008, 9.745], [5.957, 0.541, 10.615], [9.058, 2.998, 11.898], [3.028, 2.708, 6.314], [8.928, 8.803, 9.065], [8.615, 5.237, 9.326], [8.655, 2.882, 7.211], [9.185, 1.909, 9.548], [5.078, 8.327, 12.792], [4.127, 6.024, 13.369], [2.558, 2.096, 10.522], [8.197, 2.681, 10.644], [7.491, 9.409, 8.571], [9.236, 10.458, 5.484], [0.541, 7.594, 8.002], [2.323, 8.714, 10.733], [6.641, 9.567, 5.456], [3.904, 3.24, 8.663], [10.012, 4.357, 9.033], [6.74, 9.795, 9.939], [6.643, 8.289, 7.77], [3.837, 7.214, 9.751], [8.376, 6.597, 12.105], [3.893, -0.043, 14.171], [7.672, 0.173, 7.562], [8.63, 8.114, 12.421], [0.144, 10.117, 7.769], [0.609, 8.67, 5.601], [5.844, 3.1, 6.9], [0.024, 8.908, 8.85], [0.727, 7.261, 6.401], [7.322, 1.73, 5.376], [0.394, 4.949, 13.162], [2.203, 8.548, 18.796], [3.656, 8.842, 9.722], [1.306, 0.767, 5.844], [0.179, 10.134, 6.139], [4.221, 9.694, 12.816], [0.671, 2.4, 7.817], [9.392, 5.706, 13.033], [3.73, 6.478, 6.668], [7.495, 7.1, 5.642], [4.978, 1.086, 9.471], [7.357, 3.101, 6.282], [10.421, 6.794, 17.884], [7.433, 1.459, 16.128], [7.529, 6.726, 23.023], [1.193, 3.047, 19.343], [7.712, 3.5, 17.576], [8.676, 1.476, 23.451], [2.87, 7.859, 15.026], [9.003, 3.227, 21.638], [7.877, 10.071, 17.747], [10.304, 8.529, 19.815], [3.426, 4.972, 23.449], [1.029, 3.223, 21.446], [0.99, 8.475, 23.404], [1.066, 10.176, 19.342], [8.852, 1.35, 17.606], [8.678, 8.474, 23.452], [6.549, 3.311, 19.393], [6.277, 3.228, 21.439], [3.882, 4.938, 17.748], [3.983, 1.52, 18.013], [1.202, 6.886, 19.371], [7.529, 3.226, 23.025], [3.432, 8.48, 23.448], [6.236, 8.477, 23.393], [4.868, 8.478, 21.918], [2.876, 0.326, 16.555], [10.12, 8.476, 21.929], [3.431, 1.476, 23.447], [5.194, -0.039, 17.841], [3.748, 3.226, 21.63], [10.397, 10.145, 17.708], [0.969, 4.45, 11.771], [10.284, 3.106, 17.976], [3.752, 6.727, 21.638], [5.066, 1.623, 19.792], [4.868, 1.478, 21.918], [7.532, 10.225, 23.025], [0.987, 1.478, 23.406], [10.12, 1.477, 21.93], [2.282, 3.225, 23.028], [6.505, 10.137, 19.307], [7.662, 8.34, 19.434], [9.001, 6.729, 21.633], [6.231, 4.977, 23.395], [2.282, 6.726, 23.029], [6.278, 6.725, 21.437], [1.03, 6.729, 21.444], [5.082, 4.94, 19.75], [3.751, 10.229, 21.631], [2.448, 5.384, 18.988], [7.607, 1.534, 19.303], [2.286, 10.226, 23.03], [9.891, 4.778, 16.198], [6.396, 6.702, 19.265], [5.16, 3.298, 17.787], [10.428, 1.445, 19.818], [2.401, 3.179, 17.535], [0.984, 4.98, 23.397], [5.138, 6.471, 17.621], [8.674, 4.979, 23.448], [4.865, 4.976, 21.92], [0.724, 3.237, 16.011], [6.236, 1.479, 23.392], [5.19, 8.437, 19.751], [10.495, 4.93, 19.778], [9.204, 5.014, 18.139], [7.888, 6.614, 17.58], [9.004, 10.226, 21.639], [1.03, 10.225, 21.449], [6.279, 10.225, 21.438], [9.007, 8.398, 17.894], [10.116, 4.979, 21.924], [8.733, 9.349, 13.87], [8.046, 6.021, 15.232], [10.102, 1.665, 15.925], [2.393, 1.259, 19.246], [4.637, 1.991, 15.795], [0.193, 3.616, 14.052], [9.078, 8.497, 15.577], [8.448, 2.021, 14.0], [6.392, 2.879, 16.208], [3.185, 5.33, 15.837], [4.929, 6.58, 10.752], [1.96, 4.518, 9.852], [7.687, 5.017, 19.614], [10.119, -0.016, 13.551], [0.918, 9.675, 15.473], [0.971, 1.882, 12.432], [4.008, 8.546, 17.148], [6.87, 3.874, 14.878]]}, "run_times": ["melt and quench of 2 cells with the learned potential PET-MAD, 64 runs (162 atoms): 2,042 to 5,028 s each on 4 vCPUs (AMD EPYC, Intel Xeon).", "r²SCAN relaxation, 128 runs (162 atoms): 118 to 1,230 s each on 16 vCPUs (AMD EPYC, Intel Xeon).", "HSE06 single point, 4 runs (162 atoms): 370 to 527 s each on 16 vCPUs (AMD EPYC)."]}